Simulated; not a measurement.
{"formula": "K3CdPu2O9", "space_group": "P-3m1", "property": "band gap", "method": {"name": "HSE06, without phonons or spin–orbit coupling", "program": "dft", "known_error": "We have no test on such magnets, and in our tests on four magnetic dioxides of actinides HSE06 missed the measured gap by 0.3 eV on average."}, "notes": ["The least direct gap is taken within one spin.", "Spin–orbit coupling, which is left out, splits a partly filled f shell, and may change this gap markedly.", "The remaining notes are on the crystal's structure and ground state.", "A partly filled 5f shell has several states in r²SCAN, and a calculation can end in one that is up to 0.1 eV per atom above the lowest, with another gap and another ranking of the magnetic orders.", "r²SCAN puts the filled 5f levels of plutonium too high and the empty ones too low, so the real gap may be much wider than r²SCAN's, as it was by 1.5 to 2 eV in our tests of three dioxides.", "r²SCAN can choose the wrong magnetic order, or give one to a crystal that really has none."], "caution": "The crystal's structure or ground state is in some doubt; see the notes after the results.", "values": {"band_gap_eV": 2.23, "gap_type": "indirect", "valence_top_at": "M", "conduction_bottom_at": "Γ", "least_direct_gap_eV": 2.43, "least_direct_gap_at": "Γ", "band_gap_with_spin_orbit_eV": null}, "structure": {"cell": {"a": 5.972, "c": 7.346}, "sites": [["K", "1a", 0, 0, 0], ["K", "2d", "1/3", "2/3", 0.3446], ["Cd", "1b", 0, 0, 0.5], ["Pu", "2d", "1/3", "2/3", 0.8329], ["O", "3e", 0.5, 0, 0], ["O", "6i", 0.1774, 0.8226, 0.6819]], "relaxed_in": "r²SCAN", "starting_structure": "a calculated one from the Alexandria database"}, "ground_state": {"method": "r²SCAN", "program": "dft", "energy_above_hull_meV_per_atom": 36, "band_gap_eV": 0.57, "band_gap_with_spin_orbit_eV": 0.44, "magnetic_order": "ferrimagnetic"}, "notes_on_the_results": {"notes": ["Both edges belong to the majority spin.", "HSE06 with spin–orbit coupling isn't set up here for magnets. The change that the coupling makes in r²SCAN would leave a gap of 2.10 eV, but what it does to this partly filled shell there needn't hold in HSE06.", "The remaining notes are on the crystal's structure and ground state.", "The ground state's moments on plutonium are the spins alone, without the orbital moments that spin–orbit coupling brings. The real moments on plutonium, and their order, may be quite different, or they may vanish.", "A distortion to a lower symmetry strains the crystal by up to 0.3% and shifts atoms by up to 0.06 Å, which is averaged out in the structure that is given."]}, "run_times": {"this_property": ["HSE06 single point with band energies (15 atoms, 36 k-points, bands at 5 k-points, spin-polarised): 6.3 min on 16 vCPUs (Intel Xeon).", "PBEsol+U single point, 2 runs (15 atoms, 18 k-points, spin-polarised): 28 to 36 s each on 4 vCPUs (Intel Xeon).", "PBEsol+U search for the lowest filling of the orbitals (15 atoms, 18 k-points, spin-polarised, light settings): 1.9 min on 4 vCPUs (Intel Xeon).", "HSE06 single point (15 atoms, 36 k-points, spin-polarised): 5.6 min on 16 vCPUs (Intel Xeon).", "Together these used 3.4 vCPU-hours."]}}